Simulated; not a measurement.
{"formula": "RhSi3P3", "space_group": "P2_1", "property": "large polarons", "method": {"name": "r²SCAN, by Fröhlich's model and Feynman's solution of it, from the band masses, the Born charges and the vibrations at Γ", "program": "dft", "known_error": "In our tests on six simple semiconductors and halides, the electrons' coupling lay within 20% of the value that follows from measurements in five (listed by Devreese, arXiv:cond-mat/0004497) and was half of it in CuCl (whose measured phonon we took from memory), and holes, edges of d or f bands and compounds of Pb, Bi or Po weren't tested."}, "notes": ["Masses are in electron masses, at the polar phonons' energy from each band edge, and α is the Fröhlich coupling. The model leaves out short-range forces, which can trap a carrier whatever its α.", "Here k is in the reciprocal vectors of the cell that is given.", "The remaining notes are on the crystal's structure and ground state.", "The gap in r²SCAN is typically 20 to 30% too narrow, by our tests."], "caution": "Some of these results are doubtful; see the notes after them.", "values": {"electron_frohlich_coupling": 0.153, "electron_polaron_binding_meV": 6.6, "electron_polaron_mass_m_e": 0.66, "hole_frohlich_coupling": 0.192, "hole_polaron_binding_meV": 8.2, "hole_polaron_mass_m_e": 0.99, "mean_longitudinal_polar_phonon_meV": 43}, "structure": {"cell": {"a": 6.065, "b": 5.865, "c": 13.061, "beta": 90.02}, "sites": [["Rh", "2a", 0.012, 0, 0.3795], ["Rh", "2a", 0.4849, 0.0705, 0.8796], ["Si", "2a", 0.0626, 0.531, 0.9299], ["Si", "2a", 0.0849, 0.3751, 0.4515], ["Si", "2a", 0.1604, 0.5019, 0.1821], ["Si", "2a", 0.3739, 0.9655, 0.715], ["Si", "2a", 0.3719, 0.9456, 0.4279], ["Si", "2a", 0.4683, 0.9487, 0.1727], ["P", "2a", 0.0305, 0.1123, 0.6747], ["P", "2a", 0.1133, 0.1436, 0.9267], ["P", "2a", 0.1304, 0.1136, 0.2111], ["P", "2a", 0.3589, 0.5785, 0.6814], ["P", "2a", 0.4034, 0.6869, 0.9476], ["P", "2a", 0.4386, 0.5535, 0.4301]], "relaxed_in": "r²SCAN", "starting_structure": "a guess, made by putting other elements into another crystal's structure, and relaxing or resizing it with learned potentials"}, "ground_state": {"method": "r²SCAN", "program": "dft", "energy_above_hull_meV_per_atom": 26, "magnetic_order": "none"}, "notes_on_the_results": {"notes": ["ε∞ is 14.94 and ε₀ is 17.6, and 1/ε∞ − 1/ε₀, as a mean over directions, is 0.00996. The longitudinal polar modes that screen most lie between 27 and 64 meV.", "Electrons, at a point near k = (0.4, 0.47, −0.03): the conductivity mass is 0.64, and α uses ⟨√m⟩² = 0.74. Summed over the polar modes, α is 0.15, and with a mean phonon of 43 meV the length √(ħ/2mω) is 11.0 Å. The polaron is bound by 6.6 meV, and its mass is 0.66. With the band's anisotropy, the coupling is taken to add to the polaron's mass as α = 0.18 would in a round band. By direction and band, the masses run from about 0.40 to 1.8 or more, so one mass stands for them only roughly. Another valley at a point near k = (0.3, 0, 0.34), 0.12 eV further from the gap, is left out.", "Holes, at a point near k = (0.03, 0.47, 0.14): the conductivity mass is 0.96, and α uses ⟨√m⟩² = 1.2, over 2 bands. Summed over the polar modes, α is 0.19, and with a mean phonon of 43 meV the length √(ħ/2mω) is 8.7 Å. The polaron is bound by 8.2 meV, and its mass is 0.99. With the band's anisotropy, the coupling is taken to add to the polaron's mass as α = 0.23 would in a round band. By direction and band, the masses run from about 0.26 to 5.1 or more, so one mass stands for them only roughly. Another valley at a point near k = (0.41, 0, −0.01), 0.07 eV further from the gap, is left out.", "With so narrow a calculated gap, ε∞ and a light band's mass can be far off, and the polarons' values with them.", "The remaining notes are on the crystal's structure and ground state.", "The crystal lies 26 meV per atom above another structure of this formula, one from our own calculations in space group Cm."]}, "run_times": {"this_property": ["r²SCAN DFPT Γ-point phonons, permittivity and Born charges with their ground state (28 atoms, 32 k-points, further k-points of its own for the field's response): 7.0 min on 16 vCPUs (Intel Xeon).", "r²SCAN single point with band energies, 7 runs (28 atoms, 24 k-points): from 13 s (bands at 20 k-points) to 77 s (bands at 393 k-points) on 16 vCPUs (Intel Xeon), summing to 3.9 min.", "r²SCAN single point with band energies, 3 runs (28 atoms, 24 k-points): from 26 s to 33 s (both of those: bands at 1 k-point) on 4 vCPUs (Intel Xeon), summing to 91 s.", "Together these used 3.0 vCPU-hours."]}}